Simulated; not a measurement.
{"formula": "Cd3ZnSe4", "space_group": "P-43m", "property": "point defect", "of": {"defect": "F on Se's site"}, "method": {"name": "r²SCAN+rVV10 supercell at one k-point, searched from several starting structures in PBEsol, corrected for its size, and set against HSE06's band edges", "program": "VASP 6.6.1, with our DFT code for the band edges and the permittivity, and pydefect 0.10.1 for the correction", "known_error": "Twenty donors' levels were 0.15 eV from measured ones on average, but the seven deeper than 0.1 eV were 0.4 off and the worst 1.4; formation energies were 0.5 eV off for Schottky and Frenkel pairs, nearly all in halides, and a like calculation of neutral oxygen vacancies was 0.8 eV off."}, "notes": ["Charges from +1 to −3 were calculated, in a supercell of 48 atoms whose images lie 10.4 Å apart. There, at one mean-value k-point, away from Γ, VASP relaxed 19 defect structures with PBEsol, and then, with r²SCAN+rVV10, the best at each charge that the defect held. A relaxation stops, often at its first step in the second functional, once it is predicted to gain under 4 meV more in the first or 8 meV in the second, and that gain is counted. One that runs out of steps may have up to 50 meV left. The size correction (after Kumagai and Oba) uses a static permittivity of 9.8.", "F₂ is taken as no richer than at 1000 K and 1 bar, and all else is at 0 K.", "Only the nearest neighbours are listed, so longer bonds may be left out.", "The remaining notes are on the crystal's structure and ground state.", "The gap in r²SCAN+rVV10 is typically 20 to 30% too narrow, by our tests."], "caution": "Some of these results are doubtful; see the notes after them.", "values": {"host_band_gap_eV": 1.7, "stable_charges": [1, -1], "transition_levels": [{"charges": "+1/-1", "above_valence_band_eV": 1.48, "below_conduction_band_eV": 0.22}], "formation_energy_with_fermi_level_at_valence_band_top_eV": {"+1": 0.0, "-1": 2.96}, "formation_energy_with_fermi_level_in_mid_gap_eV": 0.85, "growth_for_these_energies": {"favours_the_defect": "most", "chemical_potentials_from_elements_at_0_K_eV": {"F": -3.83, "Se": -1.45}, "in_equilibrium_with": ["the phases into which the crystal would decompose, in its place", "elemental Cd", "solid CdSe from the Materials Project", "solid ZnF₂ from the Materials Project"]}}, "structure": {"cell": {"a": 5.984}, "sites": [["Cd", "3c", 0, 0.5, 0.5], ["Zn", "1a", 0, 0, 0], ["Se", "4e", 0.2376, 0.2376, 0.2376]], "relaxed_in": "r²SCAN+rVV10", "starting_structure": "a calculated one from the Materials Project"}, "ground_state": {"method": "r²SCAN+rVV10", "program": "our DFT code", "energy_above_hull_meV_per_atom": 9, "magnetic_order": "none"}, "notes_on_the_results": {"notes": ["Aligned by the mean electrostatic potential, HSE06's valence-band top lies 0.28 eV below r²SCAN+rVV10's, and its conduction-band bottom 0.25 eV above r²SCAN+rVV10's, whose gap is 1.17 eV with the supercell's settings. Unless it is said below, a deep level stays put while those edges move, so its depth changes by that edge's shift.", "The level (+1/−1) takes more than one electron at once (negative U), and there the charge 0 lies 0.20 eV higher by a hydrogen-like estimate.", "At a charge of +1, it has 1 Zn at 2.02 Å and 2 Cd at 2.52 Å, where Se had 1 Zn at 2.46 Å and 3 Cd at 2.64 Å (of which 1 Cd is now 3.57 Å away), and lies 0.5 Å off the site. At a charge of −1, it has 1 Zn at 1.95 Å and 2 Cd at 2.44 to 2.49 Å, where Se had 1 Zn at 2.46 Å and 3 Cd at 2.64 Å (of which 1 Cd is now 3.06 Å away), and lies 1.1 Å off the site, and 3 Cd atoms have moved 0.7 Å towards the defect's site.", "These energies put the crystal 9 meV per atom above its competing phases of other formulas, which is within the functional's error, so it is taken as level with them, which narrows the chemical potentials' range or fixes them.", "With the Fermi level at the valence-band top, the formation energy is 5.92 eV at a charge of −2 and 8.84 eV at −3. By these runs those charges are never stable, and in a larger cell the defect may not keep them."]}, "run_times": {"this_property": ["Our DFT code, r²SCAN single point, 2 runs (8 atoms): 8 s (54 k-points) and 8 s (256 k-points) on 4 vCPUs (AMD EPYC).", "Our DFT code, r²SCAN single point with band energies, 3 runs (8 atoms): from 5 s (5×5×5 k-mesh, bands at 4 k-points) to 9 s (54 k-points, bands at 19 k-points) on 4 vCPUs (AMD EPYC), summing to 21 s.", "Our DFT code, HSE06 single point (8 atoms, 5×5×5 k-mesh): 32 s on 16 vCPUs (AMD EPYC).", "Our DFT code, r²SCAN DFPT Γ-point phonons, permittivity and Born charges with their ground state (8 atoms, 108 k-points, 500-point k-mesh for the density and further k-points of its own for the field's response): 44 s on 16 vCPUs (AMD EPYC).", "pydefect, finite-size charge corrections, 20 runs: 2 to 4 s each on 4 vCPUs (AMD EPYC), summing to 49 s.", "Its runs, timed or not, include those on the perfect crystal, and any on an element, but not those behind its hull of competing phases."]}}